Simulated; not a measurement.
{"defect": "interstitial F", "place": "1.9 Å from the electrode's outer plane at interface 1", "stack": "monoclinic HfO₂(010) between Pt(111) electrodes", "series": ["Interstitial F, in a stack of monoclinic HfO₂(010) between Pt(111) electrodes, by its depth", "Interstitials at interface 1, in a stack of monoclinic HfO₂(010) between Pt(111) electrodes, by the element", "Interstitial F at the interface, for monoclinic HfO₂ between electrodes, by the electrode"], "model": "The clean cell has 248 atoms and an area of 107 Å², with sides of 11.0 and 10.2 Å. It repeats the electrode and the oxide with no vacuum, so it's a shorted capacitor with two interfaces, whose outer planes of metal are 21.2 Å apart. The electrode is 5 atomic planes of fcc Pt(111). It's strained by +2.0% and −2.7% in the plane, to fit the oxide, which has r²SCAN's lattice. The oxide has its exact formula, with no further oxygen for the electrode. From interface 1 to 2, its planes of 8 cations have 8, 16, 16, 16, 16, 16, 16 and 8 O atoms before, between and after them. The learned potential PET-MAD annealed its faces from 2200 K, with springs that kept the electrode whole and the layers from mixing. r²SCAN took the lowest of 3 such stacks, tried 28 local disturbances on it (none of the last round lowered it by over 0.06 eV), and relaxed its atoms and period. It is one model, and a real interface has many structures.", "method": "Plane-wave PAW DFT, with waves that fade out about a cutoff of 510 eV and end at 561, a shifted 2×2×1 k-mesh and 0.2 eV of Gaussian smearing, extrapolated to none. The meta-GGA r²SCAN relaxed all the atoms. The screened hybrid HSE06, the meta-GGA LAK and the GGA PBEsol are single points on its structures. Each functional's last run had a search for lower electronic states, and a free spin unless a note says otherwise. A hybrid gives the oxide the widest gap of these, and is the least suited to the metal. The learned potential PET-MAD tried it in 14 voids of this region, and relaxed 28 more starts around the best. r²SCAN relaxed 5 of the resulting forms. Before r²SCAN's lowest form was chosen, another learned potential relaxed 64 distortions of the best so far, which gave no new form to try. The lattice is the clean stack's. Every formation energy includes r²SCAN's step to a 4×4×1 mesh, which is +0.04 eV. The oxide's band edges are its bulk's in the same functional, lined up by the potential at its inner atoms. The cell is neutral, so any charge on the defect comes from the electrodes, whose Fermi level sets it. Every value is for this cell's 9.4 × 10¹³ defects per cm², with no correction to a lone defect. Inside the oxide that density favours smaller charges, lowers a positive defect's levels and raises a negative one's. No value has vibrations or temperature.", "known_errors": "Against 10 measured barriers for electrons, in stacks with stoichiometric interfaces, HSE06 was 1.34 eV off on average (42% of their size), mostly too low. That failed our check, as it did no better between like cases than predicting no change. Against 8 measured barriers for electrons, in stacks with oxidised interfaces, HSE06 was 0.80 eV off on average (25% of their size), mostly too low. That failed our check, as it did no better between like cases than predicting no change. A defect's shift of the barrier had the measured sign in 9 of 9 cases in HSE06, as a median over sites, though 7 of those medians were under 0.1 eV. No formation energy or size of a shift was checked. Where this model's barriers differ from a real gate's, a defect inside the oxide can take another charge there, and its energy differs by about its charge times that. In r²SCAN, doubling the cell's area (at one k-point) lowered the formation energies of charged defects inside the oxide by 0.07 to 0.21 eV in HfO₂ (four cases, averaging 3.5% of their mean size) and by 0.4 to 0.5 eV in SiO₂ (three, 23%). It moved two in amorphous Al₂O₃ by −0.1 and +0.7 eV, the second of which had rebuilt the small cell's glass, and two at an interface by up to 0.06 eV. A harder search, from other random starts, agreed within 0.02 eV in 22 of 23 sampled cases, and lowered one O vacancy in a glass by 1.4 eV (23%). Both used only PET-MAD. Further starts from another learned potential lowered 5 of 50 cases by over 0.1 eV, by a median of 0.4 eV (19%) and up to 4.8, and the method says whether this case had those. No search annealed, so a lower form can still be missed, above all in a glass.", "notes": ["With a free spin HSE06 makes a false magnet of this electrode (0.34 μB on its average atom), so its values here have no spin.", "With a free spin LAK makes a false magnet of this electrode (0.29 μB on its average atom), so its values here have no spin."], "conventions": "A formation energy exchanges atoms with F₂ molecules. Edges and peaks count from the Fermi level, and the near atoms' places from the defect, with z rising through the oxide from interface 1 to 2. The barrier runs from the Fermi level to the oxide's conduction edge. The bands' shift fades towards a far electrode because the two are shorted. The barrier's shift follows that of the bands back to the nearer interface, and a positive one raises the electrode's effective work function. A peak is one in the density of Kohn–Sham states on the oxide's atoms near the defect, between −5 and +2.8 eV, and isn't a charge transition level. An orbital of both spins that lay wholly on those atoms would count as two states.", "formation_energy_eV": {"HSE06": -3.03, "LAK": -3.37, "r²SCAN": -3.42, "PBEsol": -3.15}, "electron_barrier_of_the_clean_interface_eV": {"HSE06": 2.74, "LAK": 2.38, "r²SCAN": 2.26, "PBEsol": 1.93}, "shift_of_that_barrier_eV": {"HSE06": 0.08, "LAK": 0.08, "r²SCAN": 0.08, "PBEsol": 0.07}, "agreement_of_the_functionals": {"formation_energy": "the same sign in all, with a spread of 0.39 eV, or 12% of its mean size", "shift_of_the_barrier": "the same sign in all, with a spread of 0.01 eV, or 13% of its mean size"}, "relaxed_structure": {"r²SCAN": {"bonds_angstrom": {"F249": {"Hf93": 2.13, "Hf90": 2.13, "Pt76": 2.24}}, "broken_bonds_angstrom": {"Pt76–Hf90": 3.77, "Pt76–Hf93": 3.67}, "largest_move_of_a_host_atom_angstrom": {"within 5 Å": 0.56, "beyond": 0.11}, "near_atoms_angstrom": {"F249": [0.0, 0.0, 0.0], "Hf93": [-1.08, 1.5, 1.06], "Hf90": [0.27, -1.98, 0.75], "Pt76": [0.11, 0.35, -2.21], "O105": [-0.39, -0.76, 2.32], "O97": [0.96, 1.45, 1.76], "O86": [-1.79, -1.96, 0.16], "O81": [-2.6, 0.71, -0.15], "O83": [2.83, 0.12, -0.04], "Pt79": [1.31, -2.22, -1.78], "Pt75": [-1.45, -2.21, -1.93], "O104": [1.98, -1.77, 1.96], "Hf89": [2.58, 1.96, 0.64], "Pt72": [-2.64, 0.31, -2.12], "Pt80": [2.78, 0.15, -2.08], "Hf113": [1.42, -0.02, 3.18], "O101": [-2.73, 0.55, 2.24]}}}, "other_minima_without_the_electronic_search": {"r²SCAN": [{"eV_higher": 0.08, "bonded_to": "two Hf"}, {"eV_higher": 0.15, "bonded_to": "two Hf and one Pt"}]}, "electrons": {"HSE06": {"oxide_edges_nearest_the_defect_in_the_clean_stack_eV": {"valence": -2.94, "conduction": 2.74}, "those_edges_as_the_layer_of_defects_shifts_them_eV": {"valence": -2.88, "conduction": 2.8}, "peaks_that_it_adds_in_that_gap": "none found", "bader_electrons_gained_by_the_electrode": -0.58, "bader_charges": {"F249": -0.78, "Hf93": 2.75, "Hf90": 2.67, "Pt76": 0.07}, "their_changes_from_the_clean_stack": {"Hf93": 0.07, "Hf90": 0.09, "Pt76": 0.41}, "shift_of_the_oxide's_bands_eV_by_distance_from_that_interface": {"5 Å": 0.06, "8 Å": 0.06, "11 Å": 0.05, "14 Å": 0.05, "17 Å": 0.03}}, "LAK": {"oxide_edges_nearest_the_defect_in_the_clean_stack_eV": {"valence": -2.42, "conduction": 2.38}, "those_edges_as_the_layer_of_defects_shifts_them_eV": {"valence": -2.37, "conduction": 2.44}, "peaks_that_it_adds_in_that_gap": "none found", "bader_electrons_gained_by_the_electrode": -0.59, "bader_charges": {"F249": -0.79, "Hf93": 2.75, "Hf90": 2.67, "Pt76": 0.06}, "their_changes_from_the_clean_stack": {"Hf93": 0.06, "Hf90": 0.09, "Pt76": 0.4}, "shift_of_the_oxide's_bands_eV_by_distance_from_that_interface": {"5 Å": 0.06, "8 Å": 0.06, "11 Å": 0.05, "14 Å": 0.04, "17 Å": 0.03}}, "r²SCAN": {"oxide_edges_nearest_the_defect_in_the_clean_stack_eV": {"valence": -2.32, "conduction": 2.26}, "those_edges_as_the_layer_of_defects_shifts_them_eV": {"valence": -2.27, "conduction": 2.31}, "peaks_that_it_adds_in_that_gap": "none found", "bader_electrons_gained_by_the_electrode": -0.57, "bader_charges": {"F249": -0.77, "Hf93": 2.7, "Hf90": 2.62, "Pt76": 0.07}, "their_changes_from_the_clean_stack": {"Hf93": 0.07, "Hf90": 0.09, "Pt76": 0.42}, "spin_on_the_near_atoms_muB": 0.0, "shift_of_the_oxide's_bands_eV_by_distance_from_that_interface": {"5 Å": 0.06, "8 Å": 0.06, "11 Å": 0.05, "14 Å": 0.05, "17 Å": 0.03}}, "PBEsol": {"oxide_edges_nearest_the_defect_in_the_clean_stack_eV": {"valence": -2.05, "conduction": 1.93}, "those_edges_as_the_layer_of_defects_shifts_them_eV": {"valence": -2.0, "conduction": 1.97}, "peaks_that_it_adds_in_that_gap": "none found", "bader_electrons_gained_by_the_electrode": -0.53, "bader_charges": {"F249": -0.74, "Hf93": 2.59, "Hf90": 2.5, "Pt76": 0.07}, "their_changes_from_the_clean_stack": {"Hf93": 0.07, "Hf90": 0.09, "Pt76": 0.4}, "spin_on_the_near_atoms_muB": 0.0, "shift_of_the_oxide's_bands_eV_by_distance_from_that_interface": {"5 Å": 0.05, "8 Å": 0.05, "11 Å": 0.05, "14 Å": 0.04, "17 Å": 0.02}}}, "run_times": ["survey of an interstitial's places with the learned potential PET-MAD (249 atoms): 180 s on 16 vCPUs (AMD EPYC).", "search of the defect's forms with the learned potential PET-MAD (249 atoms): 223 s on 16 vCPUs (Intel Xeon).", "relaxation with r²SCAN, 6 runs (248 to 249 atoms): 144 to 749 s each on 16 vCPUs (AMD EPYC, Intel Xeon, Intel Xeon 6975P-C).", "single point with r²SCAN, 4 runs (248 to 249 atoms): 320 to 1,816 s each on 32 vCPUs (AMD EPYC, AMD EPYC 9755, Intel Xeon).", "relaxations with a learned potential, and not DFT (249 atoms): 9 s on one shared H100.", "single point with HSE06, 2 runs (248 atoms): 98 to 614 s each on one H200.", "single point with HSE06 (249 atoms): 2,539 s on 60 vCPUs (AMD EPYC).", "single point with LAK (248 atoms): 2,996 s on 32 vCPUs (AMD EPYC).", "single point with LAK, 2 runs (248 to 249 atoms): 590 to 1,168 s each on 16 vCPUs (AMD EPYC, Intel Xeon).", "single point with PBEsol, 2 runs (248 to 249 atoms): 451 to 1,761 s each on 32 vCPUs (AMD EPYC, AMD EPYC 9755)."]}